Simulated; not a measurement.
{"material": "amorphous SiO₂/largely crystalline HfO₂ with an oxide layer of Y, at 10.9×10¹⁴ cations/cm²", "family": "thinner and thicker dipole layers between amorphous silica and largely crystalline hafnia", "design": {"dopant": "Y", "codopant": null, "share": 50, "cations": 12}, "added_cations_1e14_per_cm2": {"Y": 10.88}, "method": "Learned potentials made this structure. NEP89 quenched the two films, and PET-MAD relaxed them, and then, with every mass set to 25 u, melted the middle of the stack at 5000 K, held it at 3200 K for 4.5 ps, cooled it to 1400 K in 9 ps and then to 100 K, and relaxed it. r²SCAN at 500 eV (PAW, Γ point, dipole correction) then relaxed it for up to 12 steps, towards 0.12 eV/Å. Atoms tagged 0 stayed where the potentials put them, and those tagged 2 moved as one body. The undoped stacks' and crystalline oxides' values were calculated beforehand in the DFT code, with the same PAW files. A threshold shift is the vacuum step of a blank, which is the same stack with a layer of HfO₂, less this stack's. The blank's layer has as many cations as this one. What HSE06 adds to the blank is taken from a blank with eight. No cell was tested for whether bonds still join the silica to the hafnia.", "check_against_measurements": "At this dose the method failed its check. With La, Al and Y, mean shifts from the blank were 0.37 V off, where predicting no shift gives 0.29, though the three came out in the measured order. From the stack with no layer, which wasn't the check's zero, they were 0.20 V off. The measured values were interpolated or scaled from other doses, and the other elements and quantities are unchecked at this one. Measured with Y alone, in other stacks: −0.14 V for 0.1 nm of its oxide, and −0.22 V for 0.7 nm (Zheng et al., IEEE Transactions on Electron Devices, 2022).", "limits": "There is no silicon channel, gate metal or fixed charge, and the layer was put at the interface by hand. The potentials have no explicit long-range electrostatics. PET-MAD's energies favour large dipoles more than r²SCAN's do, so it probably exaggerates differences between layers. The slab's free faces can set its gap. The melt's height is fixed by an assumed volume for each oxide, which the added thickness mostly repeats.", "note": "This is one small glass. Its step scatters from glass to glass by 0.6 to 1.2 V, depending on the layer, so only the mean of many is a prediction. A state's shares are as the DFT code divides it among the atoms, and another division would give other shares.", "zero_of_the_shifts": "The blank only adds HfO₂ to HfO₂, which should shift nothing, yet its vacuum step lies 0.41 ± 0.05 V from that of the stack with no layer, for an unknown cause. So the zero of these shifts is unsure by about that much, and those from the blank were mostly more negative than the measured ones.", "threshold_shift_of_all_cells_V": {"mean": -0.667, "standard_error": 0.079, "cells": 128, "mean_from_the_stack_with_no_layer": -0.257}, "r2SCAN": {"vacuum_step_hafnia_less_silica_eV": -1.365, "slab_gap_eV": 4.144, "highest_filled_state_shares": {"O": 0.95, "Si": 0.0, "Hf": 0.01, "Y": 0.04}, "lowest_empty_state_shares": {"O": 0.4, "Si": 0.0, "Hf": 0.6, "Y": 0.0}, "threshold_shift_V": -0.391, "largest_force_left_eV_per_angstrom": 0.068, "dopants": {"Y": {"effective_coordination_number": 4.8, "oxygen_bond_angstrom": 2.241, "share_of_its_oxygens_on_Si": 0.44, "share_of_its_oxygens_on_Hf": 0.49}}, "Si_O_Si_bridges": 39, "oxygens_on_one_Si": 18, "O_O_bonds": 0}, "structure_from_the_learned_potentials": {"cell_angstrom": [10.5, 10.5, 31.0], "elements": "O O O O O O O O O Si O O Si Si O Si Si Si O O O O O O O Si O O O O O Si O O O O O O O O O O Si Si Si O Si O O O Si O O O Si Si O O Si Si Si O Si O Si Si O O Si O Si Si O Hf O O Hf Hf Hf O O Hf Hf O O O O Hf O O O O Hf Hf Hf Hf Hf O O O O Hf Hf O O O Hf O Hf O O O Hf Hf O O Hf O O Hf O Hf O O O Hf Hf O O O O O O Hf O O O O O O O O O O O Y O Y O O O Y O Y Y O O Y O O O Y O Y Y O O Y Y O Y O O O", "tags": "011011101101010001010010001001110010000111001101111111010001000001001111211122121221111211221111112221122222122211212222221212211111221222121111111111111111111111111111111111", "positions_angstrom": [[2.528, 2.356, 7.987], [3.023, 9.311, 10.366], [1.058, 2.016, 10.27], [9.384, 2.866, 5.714], [4.457, 2.548, 13.816], [4.583, 6.248, 15.943], [4.006, 2.506, 16.663], [5.701, 1.542, 8.372], [5.027, 0.815, 10.787], [1.908, 8.123, 10.1], [9.777, 0.232, 5.984], [2.003, 7.06, 11.328], [1.121, 2.605, 8.761], [0.323, 1.203, 11.513], [4.651, 5.591, 5.444], [5.046, 5.304, 8.599], [5.757, 1.38, 6.76], [9.485, 9.4, 10.003], [10.267, 6.33, 7.8], [7.245, 4.473, 11.849], [6.161, 8.542, 8.102], [0.676, 4.146, 8.604], [4.096, 9.791, 12.757], [8.3, 8.687, 6.432], [2.06, 7.514, 8.585], [2.782, 2.344, 6.368], [1.306, 0.291, 12.376], [6.246, 7.569, 5.659], [6.214, 5.723, 7.567], [9.619, 0.241, 10.912], [0.342, 8.556, 10.306], [0.123, 2.955, 13.98], [2.756, 3.814, 5.681], [6.211, 10.37, 6.285], [7.372, 2.402, 10.325], [10.495, 1.789, 7.92], [9.468, 9.701, 8.438], [2.093, 6.323, 6.275], [4.251, 1.66, 6.146], [8.191, 8.35, 10.202], [1.952, 6.286, 16.3], [5.546, 8.738, 10.717], [6.706, 8.83, 6.605], [8.045, 3.649, 6.301], [4.387, 9.831, 11.161], [5.733, 6.179, 13.097], [3.29, 5.213, 6.263], [2.398, 10.036, 15.681], [3.254, 8.238, 17.675], [4.539, 6.267, 9.772], [3.11, 3.413, 13.589], [6.035, 4.272, 9.468], [7.186, 10.462, 9.62], [10.212, 2.38, 12.509], [1.117, 7.121, 7.314], [7.408, 4.05, 10.315], [1.428, 1.684, 5.72], [7.371, 4.934, 5.472], [9.78, 4.975, 8.566], [3.135, 6.136, 15.224], [6.162, 5.963, 5.962], [6.855, 2.518, 6.324], [9.676, 9.382, 6.868], [8.59, 4.231, 7.741], [10.389, 1.69, 6.288], [6.739, 8.909, 9.622], [3.717, 4.89, 7.793], [0.492, 8.458, 6.622], [7.172, 5.477, 13.124], [8.9, 4.865, 9.987], [6.302, 1.281, 9.831], [3.508, 9.589, 16.797], [3.518, 9.138, 25.556], [5.314, 1.399, 17.825], [6.964, 5.503, 21.94], [7.297, 8.008, 21.217], [1.768, 2.737, 25.125], [1.769, 7.986, 25.123], [1.434, 7.132, 18.001], [7.02, 6.697, 25.492], [0.015, 2.635, 20.936], [3.518, 5.322, 24.025], [5.269, 7.985, 25.124], [0.053, 5.44, 21.904], [7.868, 7.244, 15.981], [8.638, 3.475, 17.875], [7.098, 0.454, 18.222], [0.022, 0.072, 24.024], [8.92, 10.452, 20.007], [1.463, 5.796, 19.471], [0.016, 3.888, 25.549], [5.267, 9.452, 23.736], [1.801, 1.733, 21.473], [3.477, 9.845, 20.021], [5.465, 6.777, 21.28], [8.946, 8.258, 17.372], [7.112, 4.28, 19.102], [0.233, 8.79, 18.344], [0.019, 6.698, 25.492], [3.52, 1.448, 25.498], [1.769, 4.201, 23.734], [6.879, 9.725, 19.993], [0.23, 9.554, 20.278], [8.771, 9.456, 23.732], [1.771, 1.475, 23.544], [8.772, 6.727, 23.537], [8.768, 2.735, 25.118], [0.02, 9.139, 25.549], [8.814, 1.502, 21.414], [7.016, 3.886, 25.545], [5.265, 1.473, 23.538], [7.02, 1.446, 25.488], [8.716, 6.56, 21.423], [1.644, 6.618, 21.368], [5.268, 6.724, 23.54], [0.067, 8.159, 13.657], [5.267, 2.736, 25.119], [8.768, 4.204, 23.73], [8.774, 1.476, 23.536], [0.018, 5.321, 24.023], [1.771, 6.723, 23.54], [7.019, 0.07, 24.023], [0.068, 0.254, 21.97], [3.519, 3.889, 25.551], [10.058, 6.484, 17.359], [7.018, 5.321, 24.023], [3.519, 0.071, 24.029], [8.685, 5.461, 19.763], [7.046, 0.384, 21.806], [6.712, 5.039, 17.195], [3.306, 2.881, 21.233], [10.301, 7.872, 21.236], [1.772, 9.45, 23.732], [8.77, 7.988, 25.12], [2.11, 8.314, 20.284], [3.518, 6.696, 25.495], [0.019, 1.447, 25.495], [5.266, 4.202, 23.729], [3.391, 0.181, 21.847], [7.019, 9.137, 25.548], [7.562, 2.887, 20.727], [5.762, 5.874, 19.511], [5.009, 8.486, 20.2], [3.556, 6.034, 21.758], [1.773, 2.601, 14.173], [8.729, 5.088, 16.078], [7.287, 4.555, 14.486], [5.346, 2.16, 21.288], [5.0, 9.715, 16.19], [0.912, 2.797, 17.904], [7.368, 8.302, 18.536], [5.791, 7.032, 17.54], [6.463, 1.904, 16.05], [5.419, 0.497, 14.319], [3.997, 6.09, 11.82], [3.263, 4.544, 14.802], [1.683, 0.434, 19.9], [2.0, 9.205, 13.592], [3.452, 0.255, 17.984], [8.451, 6.518, 13.095], [10.398, 4.573, 14.095], [10.461, 4.065, 19.259], [5.191, 0.501, 19.838], [8.471, 1.369, 16.715], [0.183, 6.3, 12.719], [9.049, 9.758, 16.112], [7.157, 10.175, 13.713], [8.416, 8.591, 14.184], [5.378, 3.96, 15.596], [2.811, 6.999, 13.89], [1.98, 1.85, 16.482], [9.983, 2.247, 15.284], [5.565, 2.964, 19.003], [2.898, 4.233, 12.246]]}, "structure_after_r2SCAN": {"cell_angstrom": [10.5, 10.5, 31.0], "elements": "O O O O O O O O O Si O O Si Si O Si Si Si O O O O O O O Si O O O O O Si O O O O O O O O O O Si Si Si O Si O O O Si O O O Si Si O O Si Si Si O Si O Si Si O O Si O Si Si O Hf O O Hf Hf Hf O O Hf Hf O O O O Hf O O O O Hf Hf Hf Hf Hf O O O O Hf Hf O O O Hf O Hf O O O Hf Hf O O Hf O O Hf O Hf O O O Hf Hf O O O O O O Hf O O O O O O O O O O O Y O Y O O O Y O Y Y O O Y O O O Y O Y Y O O Y Y O Y O O O", "tags": "011011101101010001010010001001110010000111001101111111010001000001001111211122121221111211221111112221122222122211212222221212211111221222121111111111111111111111111111111111", "positions_angstrom": [[2.528, 2.356, 7.987], [3.018, 9.416, 10.254], [1.084, 2.001, 10.251], [9.384, 2.866, 5.714], [4.685, 2.655, 13.492], [4.815, 6.222, 15.835], [4.24, 2.505, 16.316], [5.701, 1.542, 8.372], [5.068, 0.854, 10.765], [1.934, 8.185, 10.067], [9.777, 0.232, 5.984], [2.12, 7.176, 11.319], [1.121, 2.605, 8.761], [0.345, 1.179, 11.475], [4.651, 5.591, 5.444], [5.046, 5.304, 8.599], [5.757, 1.38, 6.76], [9.484, 9.379, 9.993], [10.267, 6.33, 7.8], [7.176, 4.484, 11.748], [6.161, 8.542, 8.102], [0.676, 4.146, 8.604], [4.117, 9.84, 12.667], [8.3, 8.687, 6.432], [2.06, 7.514, 8.585], [2.782, 2.344, 6.368], [1.326, 0.265, 12.317], [6.246, 7.569, 5.659], [6.214, 5.723, 7.567], [9.63, 0.222, 10.891], [0.331, 8.502, 10.293], [0.349, 3.019, 13.814], [2.756, 3.814, 5.681], [6.211, 10.37, 6.285], [7.437, 2.4, 10.26], [10.495, 1.789, 7.92], [9.468, 9.701, 8.438], [2.093, 6.323, 6.275], [4.251, 1.66, 6.146], [8.185, 8.341, 10.195], [2.174, 6.261, 16.076], [5.522, 8.755, 10.683], [6.706, 8.83, 6.605], [8.045, 3.649, 6.301], [4.383, 9.886, 11.083], [5.891, 6.26, 13.101], [3.29, 5.213, 6.263], [2.529, 10.101, 15.476], [3.472, 8.299, 17.364], [4.625, 6.34, 9.725], [3.337, 3.516, 13.307], [6.017, 4.226, 9.415], [7.198, 10.454, 9.601], [10.252, 2.373, 12.445], [1.117, 7.121, 7.314], [7.408, 4.041, 10.242], [1.428, 1.684, 5.72], [7.371, 4.934, 5.472], [9.78, 4.975, 8.566], [3.405, 6.188, 15.054], [6.162, 5.963, 5.962], [6.855, 2.518, 6.324], [9.676, 9.382, 6.868], [8.59, 4.231, 7.741], [10.389, 1.69, 6.288], [6.737, 8.908, 9.61], [3.717, 4.89, 7.793], [0.492, 8.458, 6.622], [7.3, 5.513, 12.988], [8.908, 4.882, 9.976], [6.342, 1.291, 9.807], [3.698, 9.668, 16.518], [3.767, 9.198, 25.21], [5.539, 1.414, 17.491], [7.215, 5.559, 21.606], [7.522, 8.065, 20.913], [2.018, 2.797, 24.78], [2.019, 8.046, 24.778], [1.67, 7.192, 17.721], [7.27, 6.757, 25.146], [0.255, 2.682, 20.649], [3.767, 5.382, 23.68], [5.518, 8.045, 24.778], [0.293, 5.496, 21.556], [8.078, 7.273, 15.711], [8.916, 3.479, 17.611], [7.324, 0.446, 17.884], [0.272, 0.132, 23.679], [9.171, 10.533, 19.661], [1.721, 5.852, 19.17], [0.266, 3.948, 25.204], [5.517, 9.512, 23.39], [2.052, 1.78, 21.126], [3.724, 9.889, 19.684], [5.712, 6.827, 20.952], [9.205, 8.314, 17.028], [7.368, 4.29, 18.815], [0.476, 8.874, 17.999], [0.269, 6.758, 25.146], [3.77, 1.508, 25.152], [2.019, 4.261, 23.388], [7.13, 9.768, 19.674], [0.467, 9.614, 19.931], [9.02, 9.516, 23.386], [2.02, 1.535, 23.198], [9.022, 6.787, 23.192], [9.018, 2.795, 24.773], [0.269, 9.199, 25.204], [9.07, 1.55, 21.086], [7.265, 3.946, 25.199], [5.515, 1.533, 23.192], [7.269, 1.506, 25.143], [8.958, 6.624, 21.085], [1.892, 6.678, 21.036], [5.518, 6.784, 23.195], [0.176, 8.076, 13.519], [5.516, 2.796, 24.773], [9.018, 4.264, 23.385], [9.024, 1.536, 23.19], [0.268, 5.381, 23.678], [2.021, 6.783, 23.195], [7.268, 0.13, 23.677], [0.316, 0.292, 21.63], [3.768, 3.949, 25.206], [10.301, 6.542, 17.08], [7.267, 5.381, 23.678], [3.768, 0.131, 23.684], [8.917, 5.524, 19.434], [7.299, 0.42, 21.476], [6.994, 5.069, 16.938], [3.553, 2.923, 20.876], [10.539, 7.929, 20.885], [2.021, 9.51, 23.386], [9.02, 8.048, 24.774], [2.35, 8.364, 19.954], [3.768, 6.756, 25.15], [0.269, 1.507, 25.15], [5.516, 4.262, 23.384], [3.647, 0.232, 21.511], [7.269, 9.197, 25.203], [7.792, 2.922, 20.434], [6.01, 5.876, 19.228], [5.261, 8.501, 19.796], [3.803, 6.095, 21.435], [2.0, 2.708, 13.886], [9.0, 5.105, 15.869], [7.547, 4.57, 14.3], [5.583, 2.184, 20.952], [5.18, 9.86, 15.909], [1.301, 2.908, 17.754], [7.701, 8.324, 18.269], [6.087, 7.059, 17.324], [6.699, 1.959, 15.755], [5.578, 0.609, 14.025], [4.167, 6.256, 11.791], [3.526, 4.636, 14.518], [1.929, 0.474, 19.571], [2.082, 9.167, 13.485], [3.664, 0.318, 17.712], [8.56, 6.542, 12.808], [10.57, 4.624, 13.887], [10.723, 4.146, 19.007], [5.441, 0.528, 19.512], [8.676, 1.4, 16.422], [0.226, 6.307, 12.448], [9.236, 9.813, 15.76], [7.265, 10.194, 13.402], [8.513, 8.625, 13.905], [5.615, 4.017, 15.364], [3.166, 7.166, 13.802], [2.177, 1.929, 16.239], [10.348, 2.328, 15.185], [5.824, 2.977, 18.665], [3.072, 4.366, 11.991]]}, "run_times": ["melt and quench of 2 cells with the learned potential PET-MAD, 64 runs (174 atoms): 2,222 to 5,512 s each on 4 vCPUs (AMD EPYC, Intel Xeon).", "r²SCAN relaxation, 128 runs (174 atoms): 111 to 937 s each on 16 vCPUs (AMD EPYC, Intel Xeon).", "HSE06 single point, 4 runs (174 atoms): 446 to 554 s each on 16 vCPUs (AMD EPYC)."]}